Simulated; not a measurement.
{"formula": "Na3VO3S", "space_group": "R3c", "property": "band gap", "method": {"name": "HSE06, without phonons or spin–orbit coupling, but for the values that name the coupling", "program": "dft"}, "values": {"band_gap_eV": 4.37, "gap_type": "direct", "valence_top_at": "Γ", "conduction_bottom_at": "Γ", "least_direct_gap_eV": 4.37, "band_gap_with_spin_orbit_eV": 4.35}, "structure": {"cell": {"a": 8.51, "c": 12.164}, "sites": [["Na", "18b", -0.0003, 0.309, 0], ["V", "6a", 0, 0, 0.2176], ["O", "18b", 0.0002, 0.1888, 0.1742], ["S", "6a", 0, 0, 0.4009]], "relaxed_in": "r²SCAN", "starting_structure": "a calculated one from the Materials Project"}, "ground_state": {"method": "r²SCAN", "program": "dft", "energy_above_hull_meV_per_atom": 0, "band_gap_eV": 3.39, "magnetic_order": "none"}, "notes_on_the_results": {"notes": ["The gap with spin–orbit coupling is HSE06's, less the 0.02 eV that the coupling takes from the gap in r²SCAN on this structure."], "on_the_method": {"known_error": "In our tests on 35 oxides of early transition metals to which it gave over 4 eV, HSE06's gap was always wider than the measured one, mostly an edge of absorption, by 1.0 eV on average."}}, "run_times": {"this_property": ["HSE06 single point with band energies (16 atoms, 3×3×3 k-mesh, bands at 5 k-points): 32 s on 16 vCPUs (AMD EPYC).", "r²SCAN+SOC single point with band energies (16 atoms, 50 k-points, with a search for the band edges over many further k-points): 39 s on 16 vCPUs (AMD EPYC).", "Together these used 19 vCPU-minutes.", "Of these, the runs added for a study of the band edges with spin–orbit coupling (methods run: r²SCAN+SOC) used 10 vCPU-minutes.", "A calculation may also rest on runs that weren't added for it."]}}